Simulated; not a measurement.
{"defect": "interstitial H", "place": "3.2 Å inside the electrode from interface 1", "stack": "amorphous SiO₂ between TiN(001) electrodes with 1.7 more O per nm²", "series": ["Interstitial H, in a stack of amorphous SiO₂ between TiN(001) electrodes with 1.7 more O per nm², by its depth", "Interstitial H inside the electrode, for amorphous SiO₂ between electrodes, by the electrode"], "model": "The clean cell has 266 atoms and an area of 116 Å², with sides of 10.8 and 10.8 Å. It repeats the electrode and the oxide with no vacuum, so it's a shorted capacitor with two interfaces, whose outer planes of metal are 20.8 Å apart. The electrode is 5 atomic planes of rock-salt TiN(001). It has r²SCAN's lattice. The oxide has 2 O atoms beyond its formula for each interface. The learned potential PET-MAD melted the oxide and cooled it over 19 ps to its bulk's density, with springs that kept the electrode whole, the silica fully bonded and the layers from mixing. r²SCAN took the lowest of 2 such stacks, tried 14 local disturbances on it (none of the last round lowered it by over 0.06 eV), and relaxed its atoms and period. It is one model, and a real interface has many structures. A barrier comes from a straight line through the oxide's inner potentials, extended towards the metal, though in a glass they can bend. ", "method": "Plane-wave PAW DFT, with waves that fade out about a cutoff of 510 eV and end at 561, a shifted 2×2×1 k-mesh and 0.2 eV of Gaussian smearing, extrapolated to none. The meta-GGA r²SCAN relaxed all the atoms. The screened hybrid HSE06, the meta-GGA LAK and the GGA PBEsol are single points on its structures. Each functional's last run had a search for lower electronic states, and a free spin unless a note says otherwise. A hybrid gives the oxide the widest gap of these, and is the least suited to the metal. The learned potential PET-MAD tried it in 14 voids of this region, and relaxed 26 more starts around the best. r²SCAN relaxed 5 of the resulting forms. Before r²SCAN's lowest form was chosen, another learned potential relaxed 64 distortions of the best so far, and r²SCAN relaxed 3 of the new forms that it gave. The lattice is the clean stack's. Every formation energy includes r²SCAN's step to a 4×4×1 mesh, which is −0.02 eV. The oxide's band edges are its bulk's in the same functional, lined up by the potential at its inner atoms. A glass's lie in the tails of its bands. The cell is neutral, so any charge on the defect comes from the electrodes, whose Fermi level sets it. Every value is for this cell's 8.6 × 10¹³ defects per cm², with no correction to a lone defect. Inside the oxide that density favours smaller charges, lowers a positive defect's levels and raises a negative one's. No value has vibrations or temperature.", "known_errors": "Against 10 measured barriers for electrons, in stacks with stoichiometric interfaces, HSE06 was 1.34 eV off on average (42% of their size), mostly too low. That failed our check, as it did no better between like cases than predicting no change. Against 8 measured barriers for electrons, in stacks with oxidised interfaces, HSE06 was 0.80 eV off on average (25% of their size), mostly too low. That failed our check, as it did no better between like cases than predicting no change. A defect's shift of the barrier had the measured sign in 9 of 9 cases in HSE06, as a median over sites, though 7 of those medians were under 0.1 eV. No formation energy or size of a shift was checked. Where this model's barriers differ from a real gate's, a defect inside the oxide can take another charge there, and its energy differs by about its charge times that. In r²SCAN, doubling the cell's area (at one k-point) lowered the formation energies of charged defects inside the oxide by 0.07 to 0.21 eV in HfO₂ (four cases, averaging 3.5% of their mean size) and by 0.4 to 0.5 eV in SiO₂ (three, 23%). It moved two in amorphous Al₂O₃ by −0.1 and +0.7 eV, the second of which had rebuilt the small cell's glass, and two at an interface by up to 0.06 eV. A harder search, from other random starts, agreed within 0.02 eV in 22 of 23 sampled cases, and lowered one O vacancy in a glass by 1.4 eV (23%). Both used only PET-MAD. Further starts from another learned potential lowered 5 of 50 cases by over 0.1 eV, by a median of 0.4 eV (19%) and up to 4.8, and the method says whether this case had those. No search annealed, so a lower form can still be missed, above all in a glass.", "conventions": "A formation energy exchanges atoms with H₂ molecules. Edges and peaks count from the Fermi level, and the near atoms' places from the defect, with z rising through the oxide from interface 1 to 2. The barrier runs from the Fermi level to the oxide's conduction edge. The bands' shift fades towards a far electrode because the two are shorted. The barrier's shift follows that of the bands back to the nearer interface, and a positive one raises the electrode's effective work function.", "formation_energy_eV": {"HSE06": 2.32, "LAK": 2.36, "r²SCAN": 2.29, "PBEsol": 2.05}, "electron_barrier_of_the_clean_interface_eV": {"HSE06": 2.65, "LAK": 2.2, "r²SCAN": 2.47, "PBEsol": 2.19}, "shift_of_that_barrier_eV": {"HSE06": -0.01, "LAK": 0.0, "r²SCAN": 0.0, "PBEsol": 0.0}, "agreement_of_the_functionals": {"formation_energy": "the same sign in all, with a spread of 0.31 eV, or 14% of its mean size", "shift_of_the_barrier": "within 0.02 eV of zero in all, with a spread of 0.01 eV"}, "relaxed_structure": {"r²SCAN": {"bonds_angstrom": {"H267": {"Ti96": 1.74, "Ti88": 1.78, "Ti66": 1.81, "Ti67": 1.85}}, "largest_move_of_a_host_atom_angstrom": {"within 5 Å": 0.14, "beyond": 0.02}, "near_atoms_angstrom": {"H267": [0.0, 0.0, 0.0], "Ti96": [-0.77, -1.18, 1.02], "Ti88": [0.8, 1.21, 1.03], "Ti66": [1.22, -0.8, -1.07], "Ti67": [-1.24, 0.85, -1.08], "N56": [0.88, 1.34, -1.12], "N62": [-0.88, -1.31, -1.16], "N85": [-1.32, 0.91, 1.16], "N84": [1.33, -0.87, 1.19], "N108": [0.82, 1.26, 3.09], "N91": [-0.4, -3.28, 1.05], "N92": [-2.89, -1.64, 1.05], "Ti119": [-1.26, 0.87, 3.14], "N61": [1.67, -2.88, -1.06], "N114": [-0.85, -1.23, 3.17], "N55": [3.32, -0.4, -1.05], "N80": [2.9, 1.65, 1.06]}}}, "other_minima_without_the_electronic_search": {"r²SCAN": [{"eV_higher": 0.11, "bonded_to": "three Ti and one N"}, {"eV_higher": 0.16, "bonded_to": "three Ti and one N"}, {"eV_higher": 0.2, "bonded_to": "three Ti and one N"}]}, "electrons": {"HSE06": {"oxide_edges_nearest_the_defect_in_the_clean_stack_eV": {"valence": -4.82, "conduction": 2.65}, "bader_charges": {"H267": -0.4, "Ti96": 1.8, "Ti88": 1.87, "Ti66": 1.78, "Ti67": 1.83}, "their_changes_from_the_clean_stack": {"Ti96": -0.03, "Ti88": -0.03, "Ti66": -0.04, "Ti67": -0.03}, "spin_on_the_near_atoms_muB": 0.0, "shift_of_the_oxide's_bands_eV_by_distance_from_that_interface": {"4 Å": -0.01, "8 Å": -0.01, "11 Å": -0.01, "14 Å": -0.01, "17 Å": -0.01}}, "LAK": {"oxide_edges_nearest_the_defect_in_the_clean_stack_eV": {"valence": -4.02, "conduction": 2.2}, "bader_charges": {"H267": -0.43, "Ti96": 1.84, "Ti88": 1.9, "Ti66": 1.82, "Ti67": 1.85}, "their_changes_from_the_clean_stack": {"Ti96": -0.03, "Ti88": -0.02, "Ti66": -0.03, "Ti67": -0.03}, "spin_on_the_near_atoms_muB": 0.0, "shift_of_the_oxide's_bands_eV_by_distance_from_that_interface": {"4 Å": -0.01, "8 Å": -0.01, "11 Å": -0.01, "14 Å": -0.01, "17 Å": -0.01}}, "r²SCAN": {"oxide_edges_nearest_the_defect_in_the_clean_stack_eV": {"valence": -3.89, "conduction": 2.47}, "bader_charges": {"H267": -0.39, "Ti96": 1.77, "Ti88": 1.83, "Ti66": 1.75, "Ti67": 1.79}, "their_changes_from_the_clean_stack": {"Ti96": -0.03, "Ti88": -0.02, "Ti66": -0.03, "Ti67": -0.03}, "spin_on_the_near_atoms_muB": 0.0, "shift_of_the_oxide's_bands_eV_by_distance_from_that_interface": {"4 Å": -0.01, "8 Å": -0.01, "11 Å": -0.01, "14 Å": -0.01, "17 Å": -0.01}}, "PBEsol": {"oxide_edges_nearest_the_defect_in_the_clean_stack_eV": {"valence": -3.44, "conduction": 2.19}, "bader_charges": {"H267": -0.34, "Ti96": 1.67, "Ti88": 1.72, "Ti66": 1.65, "Ti67": 1.69}, "their_changes_from_the_clean_stack": {"Ti96": -0.03, "Ti88": -0.03, "Ti66": -0.03, "Ti67": -0.03}, "spin_on_the_near_atoms_muB": 0.0, "shift_of_the_oxide's_bands_eV_by_distance_from_that_interface": {"4 Å": -0.01, "8 Å": 0.0, "11 Å": -0.01, "14 Å": -0.01, "17 Å": -0.01}}}, "run_times": ["survey of an interstitial's places with the learned potential PET-MAD (267 atoms): 57 s on 16 vCPUs (Intel Xeon).", "search of the defect's forms with the learned potential PET-MAD (267 atoms): 123 s on 16 vCPUs (Intel Xeon).", "relaxation with r²SCAN, 9 runs (266 to 267 atoms): 79 to 349 s each on 16 vCPUs (AMD EPYC, AMD EPYC 9755, Intel Xeon, Intel Xeon 6975P-C, Intel Xeon Platinum 8488C).", "single point with r²SCAN, 4 runs (266 to 267 atoms): 369 to 937 s each on 16 vCPUs (AMD EPYC).", "relaxations with a learned potential, and not DFT (267 atoms): 9 s on one shared H100.", "single point with HSE06 (266 atoms): 231 s on one H200.", "single point with HSE06 (267 atoms): 270 s on one H100.", "single point with LAK, 2 runs (266 to 267 atoms): 733 to 2,719 s each on 16 vCPUs (AMD EPYC, AMD EPYC 9755).", "single point with PBEsol, 2 runs (266 to 267 atoms): 420 to 1,719 s each on 16 vCPUs (AMD EPYC, AMD EPYC 9755)."]}